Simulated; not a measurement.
{"formula": "RbPu(AsO4)2", "space_group": "C2/m", "property": "magnetic ground state among collinear orders", "method": {"name": "r²SCAN+U (U = 1 eV on Pu)", "program": "dft", "known_error": "Our tests don't give its error for the magnetic order of a compound of Np or Pu, and it can choose the wrong order, or give one to a crystal that really has none."}, "notes": ["The moments are spins alone, and a site's is that within a sphere whose radius is about 0.4 of its atom's shortest bond.", "A label such as O3 counts that element's sites, in the structure's order.", "The values with spin–orbit coupling rest on a further run, with no atom moved and the spins started along c. All the others leave it out. A small change in an actinide's spin doesn't show that the coupling matters little.", "The moments on plutonium are the spins alone, without the orbital moment, which opposes the spin and is usually as large or larger. The real moments on plutonium, and their order, may be quite different, or they may vanish."], "caution": "Some of these results are doubtful; see the notes after them.", "structure": {"cell": {"a": 9.021, "b": 5.671, "c": 8.876, "beta": 106.43}, "sites": [["Rb", "2a", 0, 0, 0], ["Pu", "2d", 0, 0.5, 0.5], ["As", "4i", 0.2068, 0, 0.7056], ["O", "4i", 0.283, 0, 0.5495], ["O", "4i", 0.3275, 0, 0.8811], ["O", "8j", 0.0832, 0.2365, 0.6761]], "relaxed_in": "r²SCAN+U (U = 1 eV on Pu)", "starting_structure": "a calculated one from the Alexandria database"}, "values": {"magnetic_order": "ferromagnetic", "kind_of_order_is_decided_in_this_method": false, "net_moment_μB_per_formula_unit": 3.0, "magnetisation_T": 0.16, "site_moments_μB": {"Pu": 2.8, "O3": -0.03}, "with_spin_orbit": {"sizes_of_spin_moments_μB": {"Pu": 2.63}, "net_spin_moment_μB_per_formula_unit": 2.85}, "without_it_on_the_same_k_points": {"sizes_of_spin_moments_μB": {"Pu": 2.8}, "net_spin_moment_μB_per_formula_unit": 3.0}, "list_of_orders": [{"order": "spins opposed in none of the Pu–Pu pairs at 5.33 Å and all at 8.88 Å", "energy_meV_per_magnetic_atom": 0.0}, {"order": "parallel spins", "energy_meV_per_magnetic_atom": 0}, {"order": "spins opposed in all of the Pu–Pu pairs at 5.33 Å and all at 8.88 Å", "energy_meV_per_magnetic_atom": 1.5}, {"order": "spins opposed in half of the Pu–Pu pairs at 5.33 Å and all at 8.88 Å", "energy_meV_per_magnetic_atom": 1.6}]}, "ground_state": {"method": "r²SCAN+U", "program": "dft", "energy_above_hull_meV_per_atom": 62}, "notes_on_the_results": {"notes": ["By their coarse meshes of k-points, the list's energies can be several meV off.", "The crystal's relaxation moved far from the starting structure.", "The crystal's relaxation began in space group R-3m with 12 atoms in the primitive cell, and didn't keep that symmetry.", "The magnetic order is undecided, since the lowest states are too close to rank with confidence. One of them has opposed spins and no net moment, and the values are for another.", "This is the lowest state found from 12 collinear starts. The list's distances and energies, per Pu, are from rougher runs with fewer k-points, on the structure relaxed from parallel spins. With the full k-points, and relaxed only where that promised a gain, the best other state lies within 0.1 meV per Pu of it. In the rougher runs, an opposed order at +1.6 meV per Pu has a gap in r²SCAN+U that is 0.19 eV wider than parallel spins'. The list leaves out further states, from +1.6 up.", "The electrons with a U may settle in several states, and this is the lowest that a search found in this cell. The orbitals with a U have less symmetry than the starting structure, and the atoms were free to follow. An order of f orbitals can distort a crystal far more here than it really does."]}}